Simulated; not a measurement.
{"formula": "AgZnGaF6", "space_group": "P-31c", "property": "spin–orbit splittings at the band edges", "method": {"name": "r²SCAN with spin–orbit coupling", "program": "dft", "known_error": "In our tests on 11 semiconductors with no atom heavier than tellurium, r²SCAN's split-off energies were typically 5% under the measured ones (in Carrier and Wei, arXiv:cond-mat/0403409), while its gaps are usually too narrow, and its spin splittings have had only one test against measurement (Sakano et al., arXiv:1205.3005)."}, "notes": ["The bands, and so the gap, were made self-consistent with spin–orbit coupling, with no atom moved.", "The crystal has an inversion, which with time reversal keeps every level twofold, so no band's spins are split.", "The remaining notes are on the crystal's structure and ground state.", "r²SCAN puts Cu's and Ag's filled d levels too high, so such a compound's gap is typically 1 to 2 eV too narrow, and can close."], "structure": {"cell": {"a": 5.252, "c": 10.24}, "sites": [["Ag", "2b", 0, 0, 0], ["Zn", "2c", "1/3", "2/3", 0.25], ["Ga", "2d", "2/3", "1/3", 0.25], ["F", "12i", 0.019, 0.3823, 0.6467]], "relaxed_in": "r²SCAN", "starting_structure": "a calculated one from the Alexandria database"}, "values": {"r²SCAN_gap_without_the_coupling_eV": 2.53, "r²SCAN_gap_with_the_coupling_eV": 2.45, "valence_top_at": "Γ", "conduction_bottom_at": "Γ", "valence_spin_splitting_meV": 0, "valence_spin_splitting_coefficient_α_eV_Å": 0, "conduction_spin_splitting_meV": 0, "conduction_spin_splitting_coefficient_α_eV_Å": 0}, "ground_state": {"method": "r²SCAN", "program": "dft", "energy_above_hull_meV_per_atom": 20, "magnetic_order": "none"}, "notes_on_the_results": {"notes": ["Without the coupling, neither edge is a threefold level that lies clear of the other bands, so no split-off energy is given."]}, "run_times": {"this_property": ["r²SCAN+SOC single point with band energies (18 atoms, 48 k-points, with a search for the band edges over many further k-points): 13 s on 16 vCPUs (AMD EPYC)."]}}